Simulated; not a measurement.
{"formula": "MgHfTa", "space_group": "Cmme", "property": "Bader charges", "method": {"name": "r²SCAN, with Bader's analysis of the density", "program": "our DFT code", "known_error": "In our tests on over 100 crystals, our DFT code's and VASP's mean charges of an element differed by 0.01 e in the median, and by about 0.3 e at most, in perchlorates, where our DFT code's match a calculation with all the electrons."}, "notes": ["A Bader charge is not an oxidation state: in a salt it's usually smaller, and in an alloy it also counts how the atoms share the space.", "Our own script averages the atoms' charges, and gives any maximum of the density on a bond between two like atoms of a non-metal or metalloid to those atoms.", "Electrons between the atoms, as in an electride, count as an atom's unless the density has a maximum there.", "The values leave out spin–orbit coupling."], "structure": {"cell": {"a": 3.49, "b": 4.836, "c": 14.598}, "sites": [["Mg", "4g", 0, 0.25, 0.0877], ["Hf", "4g", 0, 0.25, 0.7324], ["Ta", "4g", 0, 0.25, 0.4253]], "relaxed_in": "r²SCAN", "starting_structure": "a calculated one from the Alexandria database"}, "values": {"mean_charges_e": {"Mg": 0.79, "Hf": -0.48, "Ta": -0.24}, "mean_basin_volumes_Å3": {"Mg": 13.6, "Hf": 27.5, "Ta": 19.9}, "electrons_outside_the_atoms_per_formula_unit": 0.07}, "ground_state": {"method": "r²SCAN", "program": "our DFT code", "energy_above_hull_meV_per_atom": 93, "magnetic_order": "none"}, "notes_on_the_results": {"notes": ["The density has maxima away from the nuclei, whose 0.07 electrons per formula unit belong to no atom."]}, "run_times": {"this_property": ["Our DFT code, r²SCAN single point with Bader charges (6 atoms, 864 k-points): 54 s on 4 vCPUs (Intel Xeon)."]}}